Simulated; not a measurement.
{"formula": "Sc4Rh7Ge6", "space_group": "Im-3m", "property": "phonon spectrum", "method": {"name": "harmonic phonons by finite displacements in r²SCAN", "program": "The DFT code for the forces and phonopy 4.13 for the interpolation, with our own scripts for the force constants and sums", "known_error": "In our tests on crystals that r²SCAN makes metals without moments, the entropy at 298 K was typically 2% from the measured one and at worst 13% too low (13 crystals), the highest optical frequency at Γ, without any longitudinal shift, typically 4% and at worst 14% (14), and the zone's boundary wasn't tested."}, "notes": ["The force constants are from frozen waves at 3 distinct wavevectors, on a superlattice that is at least 14 Å across.", "The electrons are smeared by 0.15 eV, which weakens any anomaly that comes from the Fermi surface.", "The sums over the modes are given whether or not the crystal survives to each temperature, and leave out anharmonicity, thermal expansion and the electrons' part.", "The k-points can move a metal's low modes far: in our tests a denser mesh raised one by half in one metal, and made a large imaginary one real in another.", "An instability that the Fermi surface causes between the calculated wavevectors could be missed, as could a weak one to a uniform strain.", "The Debye temperature is that of a Debye spectrum with the same mean frequency, and can lie far from the usual one, which rests on the sound waves.", "The dispersion's lines are in the reciprocal axes of the conventional cell, and run from Γ up to the wave that doubles the primitive cell. A point with * is interpolated, which is least sure for the lowest branches, and can make a real mode imaginary."], "values": {"has_imaginary_modes": false, "highest_frequency_cm-1": 284, "optical_frequencies_at_gamma_cm-1": [75, 75, 75, 125, 125, 125, 128, 128, 128, 149, 149, 149, 153, 156, 156, 156, 162, 162, 162, 166, 166, 177, 187, 187, 187, 194, 194, 194, 195, 195, 195, 204, 204, 219, 219, 219, 226, 226, 226, 241, 261, 261, 261, 275, 275, 275, 276, 276], "frequencies_at_zone_boundary_cm-1": {"N": [67, 76, 85, 85, 103, 109, 114, 114, 119, 125, 133, 133, 134, 135, 140, 140, 146, 146, 154, 156, 156, 157, 162, 165, 168, 171, 174, 181, 182, 194, 197, 198, 201, 202, 219, 220, 224, 230, 231, 233, 237, 243, 243, 245, 248, 252, 253, 265, 265, 280, 283], "H": [89, 89, 89, 100, 100, 100, 106, 106, 106, 119, 119, 119, 126, 139, 139, 139, 146, 146, 146, 159, 159, 159, 159, 159, 164, 164, 164, 185, 185, 185, 204, 208, 208, 208, 229, 229, 229, 233, 233, 234, 234, 234, 244, 244, 245, 245, 245, 263, 263, 263, 284]}, "dispersion_cm-1": {"(ζ, 0, 0)": {"ζ = 0": [0, 0, 0, 75, 75, 75, 125, 125, 125, 128, 128, 128, 149, 149, 149, 153, 156, 156, 156, 162, 162, 162, 166, 166, 177, 187, 187, 187, 194, 194, 194, 195, 195, 195, 204, 204, 219, 219, 219, 226, 226, 226, 241, 261, 261, 261, 275, 275, 275, 276, 276], "ζ = 1/2*": [65, 65, 78, 78, 106, 113, 117, 117, 123, 128, 129, 129, 133, 133, 144, 144, 145, 145, 155, 155, 155, 160, 164, 164, 164, 167, 168, 185, 185, 188, 188, 205, 213, 213, 215, 222, 223, 226, 226, 231, 231, 236, 246, 248, 250, 250, 257, 268, 268, 277, 283], "ζ = 1": [89, 89, 89, 100, 100, 100, 106, 106, 106, 119, 119, 119, 126, 139, 139, 139, 146, 146, 146, 159, 159, 159, 159, 159, 164, 164, 164, 185, 185, 185, 204, 208, 208, 208, 229, 229, 229, 233, 233, 234, 234, 234, 244, 244, 245, 245, 245, 263, 263, 263, 284]}, "(ζ, ζ, 0)": {"ζ = 0": [0, 0, 0, 75, 75, 75, 125, 125, 125, 128, 128, 128, 149, 149, 149, 153, 156, 156, 156, 162, 162, 162, 166, 166, 177, 187, 187, 187, 194, 194, 194, 195, 195, 195, 204, 204, 219, 219, 219, 226, 226, 226, 241, 261, 261, 261, 275, 275, 275, 276, 276], "ζ = 1/4*": [46, 48, 75, 79, 81, 94, 118, 126, 127, 128, 128, 129, 132, 144, 147, 148, 149, 153, 156, 156, 158, 162, 164, 167, 173, 177, 177, 180, 190, 190, 194, 196, 201, 201, 215, 217, 223, 223, 225, 227, 227, 231, 248, 253, 254, 255, 264, 269, 271, 280, 281], "ζ = 1/2": [67, 76, 85, 85, 103, 109, 114, 114, 119, 125, 133, 133, 134, 135, 140, 140, 146, 146, 154, 156, 156, 157, 162, 165, 168, 171, 174, 181, 182, 194, 197, 198, 201, 202, 219, 220, 224, 230, 231, 233, 237, 243, 243, 245, 248, 252, 253, 265, 265, 280, 283]}, "(ζ, ζ, ζ)": {"ζ = 0": [0, 0, 0, 75, 75, 75, 125, 125, 125, 128, 128, 128, 149, 149, 149, 153, 156, 156, 156, 162, 162, 162, 166, 166, 177, 187, 187, 187, 194, 194, 194, 195, 195, 195, 204, 204, 219, 219, 219, 226, 226, 226, 241, 261, 261, 261, 275, 275, 275, 276, 276], "ζ = 1/2*": [80, 80, 80, 99, 99, 102, 102, 102, 106, 106, 106, 137, 139, 139, 139, 145, 153, 153, 160, 160, 160, 165, 165, 165, 175, 176, 176, 176, 198, 198, 207, 207, 207, 212, 212, 212, 221, 221, 221, 223, 223, 250, 250, 250, 250, 250, 250, 256, 279, 279, 279], "ζ = 1": [89, 89, 89, 100, 100, 100, 106, 106, 106, 119, 119, 119, 126, 139, 139, 139, 146, 146, 146, 159, 159, 159, 159, 159, 164, 164, 164, 185, 185, 185, 204, 208, 208, 208, 229, 229, 229, 233, 233, 234, 234, 234, 244, 244, 245, 245, 245, 263, 263, 263, 284]}}, "density_of_states": {"bin_width_cm-1": 20, "percent_of_modes": [0, 0, 1, 4, 4, 7, 12, 14, 11, 9, 8, 12, 11, 6, 2]}, "mean_frequency_cm-1": 178, "mean_frequency_by_element_cm-1": {"Sc": 177, "Rh": 168, "Ge": 191}, "debye_temperature_of_the_mean_frequency_K": 342, "widest_gap_cm-1": 0, "zero_point_energy_meV_per_atom": 33.1, "vibrational_free_energy_meV_per_atom": {"50 K": 33, "100 K": 30, "200 K": 13, "298 K": -14, "600 K": -140, "1000 K": -367}, "vibrational_entropy_J_per_K_mol_atoms": {"50 K": 2.1, "100 K": 9.1, "200 K": 22.1, "298 K": 31.1, "600 K": 47.9, "1000 K": 60.5}, "isochoric_heat_capacity_J_per_K_mol_atoms": {"50 K": 5.6, "100 K": 14.9, "200 K": 21.6, "298 K": 23.3, "600 K": 24.5, "1000 K": 24.8}, "isochoric_specific_heat_at_298_K_J_per_g_K": 0.297, "mean_on_site_force_constant_N_per_m": {"Sc": 91, "Rh": 190, "Ge": 170}, "rms_displacement_along_one_axis_at_298_K_Å": {"Sc": 0.091, "Rh": 0.063, "Ge": 0.068}, "rms_displacement_along_one_axis_at_0_K_Å": {"Sc": 0.049, "Rh": 0.033, "Ge": 0.037}}, "structure": {"cell": {"a": 8.122}, "sites": [["Sc", "8c", 0.25, 0.25, 0.25], ["Rh", "2a", 0, 0, 0], ["Rh", "12d", 0.25, 0, 0.5], ["Ge", "12e", 0.3152, 0, 0]], "relaxed_in": "r²SCAN", "starting_structure": "a calculated one from the Materials Project"}, "ground_state": {"method": "r²SCAN", "program": "dft", "energy_above_hull_meV_per_atom": 0, "magnetic_order": "none"}, "notes_on_the_results": {"notes": ["The zone's boundary is listed only where a wave doubles the cell. The softest mode there has 36% of its kinetic energy on Ge, 34% on Sc and 30% on Rh. Sc moves furthest.", "The spectrum has no gap wider than 6 cm⁻¹."]}, "run_times": {"this_property": ["r²SCAN single point (17 atoms, 432 k-points): 24 s on 4 vCPUs (AMD EPYC).", "r²SCAN single point, 18 runs: from 65 s (17 atoms, 432 k-points) to 4.8 min (34 atoms, 216 k-points) on 16 vCPUs, summing to 49 min.", "phonopy, phonon spectrum and thermal properties from given force constants (17 atoms): 1 s on 4 vCPUs (AMD EPYC).", "phonopy, phonon density of states from given force constants (17 atoms): 2 s on 4 vCPUs (AMD EPYC).", "phonopy, phonon dispersion from given force constants (17 atoms): 1 s on 4 vCPUs (AMD EPYC).", "Together these used 13 vCPU-hours."]}}